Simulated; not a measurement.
{"formula": "CdSiAs2", "space_group": "I-42d", "property": "an insulator's gap by GW with its levels iterated, and r²SCAN's screening held", "method": {"name": "evGW₀, starting from the crystal as relaxed in r²SCAN", "program": "VASP 6.6.1; our DFT code", "as_run": ["evGW₀, by VASP on top of our DFT code's G₀W₀, on the structure that r²SCAN relaxed in our DFT code, without spin–orbit coupling or phonons. The levels in G are iterated, while the orbitals and the screening stay r²SCAN's."], "by_quantity": ["band gap, least direct gap: evGW₀"], "in_general": "The quasiparticle levels are put back into the Green's function until they reproduce themselves, while the orbitals and the screening stay r²SCAN's. That suits s and p semiconductors, and fails where r²SCAN's bands are poor. Spin–orbit coupling and phonons are left out. On nine simple solids it missed measured gaps, with phonons' effect removed, by 0.1 eV on average and 0.4 at worst. Our DFT code calculates the first step and VASP the further cycles. Our own scripts extrapolate the first step in plane waves and k-points, add the cycles' change, and interpolate onto denser bands."}, "notes": ["evGW₀, by VASP on top of our DFT code's G₀W₀, on the structure that r²SCAN relaxed in our DFT code, without spin–orbit coupling or phonons. The levels in G are iterated, while the orbitals and the screening stay r²SCAN's."], "structure": {"cell": {"a": 5.918, "c": 10.934}, "sites": [["Cd", "4a", 0, 0, 0], ["Si", "4b", 0, 0, 0.5], ["As", "8d", 0.2905, 0.25, 0.125]], "relaxed_in": "r²SCAN", "starting_structure": "a calculated one from the Materials Project"}, "values": {"band_gap_by_evGW₀_in_eV": 1.55, "least_direct_gap_by_evGW₀_in_eV": 1.55}, "notes_on_the_results": {"notes": ["Band gap by evGW₀: 1.55 eV, direct, at Γ.", "Between the two edge states r²SCAN gives a gap of 1.09 eV, one step of GW from it gives 1.49 and evGW₀ gives 1.55.", "One step keeps only the share Z of the correction, 0.77 at the top and 0.78 at the bottom, and iterating the levels restores part of the rest.", "Convergence: the first step is our DFT code's, extrapolated in its k-mesh and basis, with a remainder that is fitted to higher cutoffs in small cells. What the cycles add to it is VASP's, on 16 k-points with the screening cut off at 100 eV. The numerical error is about ±0.08 eV, its largest part from the first step's extrapolations."], "on_the_method": {"caveats": ["The numerical error is about ±0.08 eV, its largest part from the first step's extrapolations."], "uncertainty_of_the_calculation": {"band gap": "0.08 eV"}}}, "run_times": {"this_calculation": ["Our DFT code, G₀W₀@r²SCAN quasiparticle energies with their ground state, 5 runs (8 atoms): from 44 s (4 k-points, 489 bands, 100 eV screening cutoff) to 30 min (4 k-points, 1,877 bands, 260 eV screening cutoff) on 4 vCPUs (Intel Xeon), summing to 43 min.", "Our DFT code, G₀W₀@r²SCAN quasiparticle energies with their ground state (8 atoms, 4×4×4 k-mesh, 489 bands, 100 eV screening cutoff): 3.3 min on 16 vCPUs (AMD EPYC).", "Our DFT code, r²SCAN single point with band energies (8 atoms, 75 k-points, bands at 10 k-points): 11 s on 4 vCPUs (Intel Xeon)."]}}